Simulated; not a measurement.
{"formula": "K2Pb(SO4)2", "space_group": "R-3m", "property": "point defect", "of": {"defect": "N on O's site", "site": ["O", "6c", 0, 0, 0.3315]}, "method": {"name": "HSE06 supercell at one k-point, with the atoms held where r²SCAN left them after a search in PBEsol, and corrected for its size", "program": "VASP 6.6.1, with our DFT code for the band gap and the permittivities, and pydefect 0.10.1 for the correction", "known_error": "Only two deep acceptors' levels were checked, which were 0.06 and 0.13 eV deeper than measured."}, "notes": ["Only the nearest neighbours are listed, so longer bonds may be left out.", "The remaining notes are on the crystal's structure and ground state.", "The gap in r²SCAN is typically 20 to 30% too narrow, by our tests.", "With spin–orbit coupling a gap in r²SCAN is usually too narrow, so it needn't be nearer the real one than the gap without."], "caution": "Some of these results are doubtful; see the notes after them.", "values": {"host_band_gap_eV": 6.07, "stable_charges": [2, 1, 0, -1], "transition_levels": [{"charges": "+2/+1", "above_valence_band_eV": 1.53, "below_conduction_band_eV": 4.54}, {"charges": "+1/0", "above_valence_band_eV": 1.84, "below_conduction_band_eV": 4.22}, {"charges": "0/-1", "above_valence_band_eV": 2.04, "below_conduction_band_eV": 4.02}]}, "structure": {"cell": {"a": 5.495, "c": 20.831}, "sites": [["K", "6c", 0, 0, 0.2019], ["Pb", "3a", 0, 0, 0], ["S", "6c", 0, 0, 0.4022], ["O", "6c", 0, 0, 0.3315], ["O", "18h", 0.1471, 0.8529, 0.5734]], "relaxed_in": "r²SCAN", "starting_structure": "a measured one from the Crystallography Open Database"}, "ground_state": {"method": "r²SCAN", "program": "our DFT code", "energy_above_hull_meV_per_atom": 0, "magnetic_order": "none"}, "notes_on_the_results": {"notes": ["Charges from +3 to −1 were calculated, in a supercell of 78 atoms whose images lie 10.9 Å apart. There, at one mean-value k-point, away from Γ, VASP relaxed 18 defect structures with PBEsol, and then, with r²SCAN, the best at each charge that the defect held. A relaxation stops, often at its first step in the second functional, once it is predicted to gain under 4 meV more in the first or 8 meV in the second, and that gain is counted. One that runs out of steps may have up to 50 meV left. The size correction (after Kumagai and Oba) uses a static permittivity of 8 to 45 by axis. Of two sites it is on the one that is lowest at a charge of −1, by 0.17 eV in PBEsol. Its other charges were started only there, and on another site its levels may differ.", "VASP then ran HSE06 on five of the defect's structures and on the perfect cell, with the atoms held. Those are the states that were stable in r²SCAN or might become so, and the hybrid hasn't tested any other charge. The valence-band top is the perfect cell's highest level, moved by r²SCAN's step from its k-point to the true top, and the gap of 6.1 eV is HSE06's by our DFT code. These values leave out spin–orbit coupling, which narrows the ground state's gap by 0.72 eV.", "As the Fermi level rises through the gap, the defect's charge goes from +2 to +1, then 0, then −1. (+2/+1) lies 1.53 eV above the valence-band top and 4.54 eV below the conduction-band bottom. (+1/0) lies 1.84 eV above the valence-band top and 4.22 eV below the conduction-band bottom. (0/−1) lies 2.04 eV above the valence-band top and 4.02 eV below the conduction-band bottom.", "Counting from the valence-band top, the study from r²SCAN's energies, in the same gap, has (+2/+1) at 1.53 eV; (+1/0) at 1.60 eV; (0/−1) at 2.09 eV.", "At a charge of −1, it has 1 S at 1.52 Å, where O had 1 S at 1.47 Å. At a charge of 0, with one unpaired electron and 76% of the atoms' spin on one N, it has 1 S at 1.59 Å, where O had 1 S at 1.47 Å, and lies 0.3 Å off the site. At a charge of +1, it has 1 O at 1.55 Å and 1 S at 1.62 Å, where O had 1 S at 1.47 Å, and lies 0.8 Å off the site, and 3 O atoms have moved 0.6 to 0.8 Å towards the defect's site. At a charge of +2, with one unpaired electron and 68% of the atoms' spin on one N, it has 1 O at 1.37 Å, where O had 1 S at 1.47 Å (of which 1 S is now 1.73 Å away), and lies 0.9 Å off the site, and one O atom has moved 0.9 Å towards the defect's site.", "At a charge of +3, HSE06 leaves a force of 1.3 eV/Å, net of any in the perfect cell, on an atom of a localised state that misses being stable by 0.43 eV, so that state might gain up to some tenths of an eV by relaxing.", "The charge 0 is stable by only 0.10 eV, which is within this method's error, so it may not be stable at all. In such a compound of Pb, HSE06's gap may be too wide as well as too narrow, and the levels' depths err with it.", "The remaining notes are on the crystal's structure and ground state.", "Learned potentials relaxed some other structures of this formula and put them higher, and DFT didn't calculate them, so one may still be lower."]}, "run_times": {"this_property": ["Our DFT code, r²SCAN single point, 2 runs (13 atoms): 7 s (108 k-points) and 9 s (245 k-points) on 4 vCPUs (AMD EPYC).", "Our DFT code, HSE06 single point with band energies (13 atoms, 36 k-points, bands at 3 k-points): 33 s on 16 vCPUs (AMD EPYC).", "Our DFT code, r²SCAN single point with band energies (13 atoms, 108 k-points, bands at 4 k-points): 6 s on 4 vCPUs (AMD EPYC).", "Our DFT code, r²SCAN DFPT Γ-point phonons, permittivity and Born charges with their ground state (13 atoms, 108 k-points, further k-points of its own for the field's response): 24 s on 16 vCPUs (AMD EPYC).", "pydefect, finite-size charge corrections, 23 runs: 2 to 4 s each on 4 vCPUs (AMD EPYC), summing to 71 s.", "Its runs, timed or not, include those on the perfect crystal, and the semilocal search for the defect's structures."]}}